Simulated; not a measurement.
{"formula": "Ba8Bi5Sb", "space_group": "I-4", "property": "Bader charges", "method": {"name": "r²SCAN+rVV10, with Bader's analysis of the density", "program": "our DFT code", "known_error": "In our tests on over 100 crystals, our DFT code's and VASP's mean charges of an element differed by 0.01 e in the median, and by about 0.3 e at most, in perchlorates, where our DFT code's match a calculation with all the electrons."}, "notes": ["A Bader charge is not an oxidation state: in a salt it's usually smaller, and in an alloy it also counts how the atoms share the space.", "Our own script averages the atoms' charges, and gives any maximum of the density on a bond between two like atoms of a non-metal or metalloid to those atoms.", "Electrons between the atoms, as in an electride, count as an atom's unless the density has a maximum there.", "The values leave out spin–orbit coupling."], "caution": "The crystal's structure or ground state is in some doubt; see the notes after the results.", "values": {"mean_charges_e": {"Ba": 1.24, "Bi": -1.63, "Sb": -1.75}, "mean_basin_volumes_Å3": {"Ba": 31.1, "Bi": 57.1, "Sb": 55.5}}, "structure": {"cell": {"a": 10.566, "c": 10.569}, "sites": [["Ba", "8g", 0.0728, 0.1796, 0.3015], ["Ba", "8g", 0.073, 0.325, 0.9511], ["Bi", "2a", 0, 0, 0], ["Bi", "8g", 0.1242, 0.2501, 0.6262], ["Sb", "2c", 0, 0.5, 0.25]], "relaxed_in": "r²SCAN+rVV10", "starting_structure": "a calculated one from the Alexandria database"}, "ground_state": {"method": "r²SCAN+rVV10", "program": "our DFT code", "energy_above_hull_meV_per_atom": 23, "magnetic_order": "none"}, "notes_on_the_results": {"notes": ["The remaining notes are on the crystal's structure and ground state.", "The ground state's Fermi level lies about 0.5 eV below a gap of about 1.1 eV, with 2 holes between them for every 14 atoms.", "Spin–orbit coupling takes the ground state's density of states at the Fermi level from 1.05 to 0.56 per eV per atom. So large a change may come from a sharp peak, and is then unreliable."]}, "run_times": {"this_property": ["Our DFT code, r²SCAN+rVV10 single point with Bader charges (14 atoms, 192 k-points): 30 s on 16 vCPUs (AMD EPYC)."]}}